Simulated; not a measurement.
{"formula": "Cs3Nb2AsSe11", "space_group": "Cc", "property": "an insulator's quasiparticle gap, as photoemission measures it", "method": {"name": "G₀W₀, starting from the crystal as relaxed in r²SCAN+rVV10", "program": "dft", "settings": {"start": "PBE"}, "as_run": ["G₀W₀ from PBE, by the DFT code, on the structure that r²SCAN+rVV10 relaxed in the DFT code, with the screening's full dependence on frequency and without spin–orbit coupling or phonons."], "by_quantity": ["band gap, least direct gap: G₀W₀ from PBE"], "in_general": "One step of many-body perturbation theory corrects a starting functional's band edges for screened exchange and correlation. Excitons, phonons and spin–orbit coupling, which usually lower absorption edges, are left out. Started from r²SCAN it averaged 0.1 eV above 24 simple solids' measured gaps, and started from HSE06 0.3, scattering by 0.2. From r²SCAN, shallow filled d levels left gaps too narrow, by 1.4 eV in CuCl and 0.5 in ZnO, probably partly because our basis is incomplete. The DFT code calculates the quasiparticle levels. Our own scripts extrapolate them in plane waves and k-points, interpolate the corrections onto the crystal's denser bands, and for heavy atoms may estimate spin–orbit coupling from its effect in r²SCAN.", "caveats": ["One step of GW depends on its start. From PBE it usually leaves gaps too narrow, most with shallow filled d levels, or where it more than doubles PBE's gap."]}, "notes": ["G₀W₀ from PBE, by the DFT code, on the structure that r²SCAN+rVV10 relaxed in the DFT code, with the screening's full dependence on frequency and without spin–orbit coupling or phonons."], "structure": {"cell": {"a": 15.275, "b": 13.748, "c": 10.223, "beta": 98.51}, "sites": [["Cs", "4a", 0, 0.0682, 0], ["Cs", "4a", 0.1064, 0.4217, 0.7595], ["Cs", "4a", 0.2501, 0.0761, 0.6695], ["Nb", "4a", 0.1967, 0.2325, 0.2742], ["Nb", "4a", 0.3784, 0.2998, 0.0877], ["As", "4a", 0.4628, 0.1658, 0.8279], ["Se", "4a", 0.0268, 0.1659, 0.6712], ["Se", "4a", 0.0874, 0.31, 0.0856], ["Se", "4a", 0.1132, 0.3379, 0.4324], ["Se", "4a", 0.1305, 0.0868, 0.3299], ["Se", "4a", 0.2024, 0.2122, 0.0195], ["Se", "4a", 0.2929, 0.4608, 0.029], ["Se", "4a", 0.3005, 0.4055, 0.2478], ["Se", "4a", 0.3229, 0.2586, 0.4736], ["Se", "4a", 0.3638, 0.1716, 0.2918], ["Se", "4a", 0.3907, 0.1115, 0.013], ["Se", "4a", 0.3954, 0.3221, 0.8352]], "relaxed_in": "r²SCAN+rVV10", "starting_structure": "a measured one from the Crystallography Open Database"}, "values": {"band_gap_by_G₀W₀_from_PBE_in_eV": 2.23, "least_direct_gap_by_G₀W₀_from_PBE_in_eV": 2.34, "excess_of_the_least_direct_gap_over_the_band_gap_by_G₀W₀_from_PBE_in_eV": 0.1}, "notes_on_the_results": {"notes": ["Band gap by G₀W₀: 2.23 eV, indirect, from Γ to the zone-boundary point k = (1, 0, −0.5). The least direct gap is 2.34 eV, at a point near k = (0.9, 0, −0.46). Here k is in the reciprocal axes of the conventional cell.", "In PBE, G₀W₀'s two edge states lie 1.21 eV apart. With bare exact exchange in place of PBE's exchange and correlation they would lie 7.3 eV apart, so screening takes back 5.1 eV. The quasiparticles' weights Z are 0.73 at the top and 0.74 at the bottom.", "Convergence: 4 k-points, with the screening and the empty bands cut off at 100 eV, give an unconverged 2.18 eV. Extrapolating the mesh, from 2 and 4 points, changes that by +0.05 eV. Extrapolating the basis, by runs with harder PAW files and cutoffs of up to 260 eV on a coarser mesh, and by a remainder that is fitted to higher cutoffs in small cells, changes it by +0.01 eV. The numerical error is about ±0.07 eV, mostly from the basis.", "Spin–orbit coupling changes r²SCAN's gap by under 0.02 eV."], "on_the_method": {"caveats": ["The numerical error is about ±0.07 eV, mostly from the basis."], "uncertainty_of_the_calculation": {"band gap": "0.07 eV"}}}, "run_times": {"this_calculation": ["G₀W₀@PBE quasiparticle energies with their ground state, 3 runs (34 atoms): from 5.0 min (1 k-point, 2,655 bands, 100 eV screening cutoff) to 20 min (2 k-points, 2,655 bands, 100 eV screening cutoff) on 16 vCPUs (Intel Xeon), summing to 39 min.", "G₀W₀@PBE quasiparticle energies with their ground state, 3 runs (34 atoms): from 11 min (1 k-point, 5,353 bands, 165 eV screening cutoff) to 83 min (1 k-point, 10,350 bands, 260 eV screening cutoff) on 60 vCPUs (AMD EPYC), summing to 1.8 h.", "r²SCAN single point (34 atoms, 12 k-points): 27 s on 4 vCPUs (AMD EPYC).", "r²SCAN single point (34 atoms, 48 k-points): 45 s on 16 vCPUs (Intel Xeon).", "r²SCAN single point with band energies, 4 runs (34 atoms, 12 k-points): from 14 s (bands at 3 k-points) to 63 s (bands at 49 k-points) on 16 vCPUs, summing to 2.7 min.", "r²SCAN+SOC single point with band energies (34 atoms, 12 k-points, with a search for the band edges over many further k-points): 2.4 min on 16 vCPUs (Intel Xeon).", "Together these used 117 vCPU-hours."]}}